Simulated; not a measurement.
{"formula": "AmCd3P3", "space_group": "P6_3/mmc", "property": "band gap", "method": {"name": "HSE06, without phonons or spin–orbit coupling", "program": "dft", "known_error": "In our tests HSE06 closed several narrow gaps, of up to 0.3 eV, and an optical one of 0.75 eV. A zero can also be false where the real crystal has a lower symmetry."}, "notes": ["The run keeps the crystal's symmetry, so it could miss a gap that needs orbitals or charges to order.", "The remaining notes are on the crystal's structure and ground state.", "Nearly all the compounds of Am from which the hull is built are copies of like elements' compounds, so a missing competing phase is likelier than usual.", "A partly filled 5f shell has several states in r²SCAN, and a calculation can end in one that is up to 0.1 eV per atom above the lowest, with another gap and another ranking of the magnetic orders. In our tests, r²SCAN's volumes for metals with moments on americium ran from 4 to 15% too large. In our tests against measurement, r²SCAN bound trivalent americium too weakly, by about 0.8 eV for each Am atom, and tetravalent by 0.4. So it can make americium divalent where it really isn't.", "The ground state's moments on americium are the spins alone, without the orbital moments that spin–orbit coupling brings. In trivalent americium, the usual kind, the orbital moment cancels the spin, so americium may really have no moment.", "DFT can miss strong correlation in the 5f bands of americium, so the real states at the Fermi level may be quite different.", "r²SCAN can give a metal moments that are too large, or that the real one lacks, and can choose the wrong order."], "caution": "The crystal's structure or ground state is in some doubt; see the notes after the results.", "structure": {"cell": {"a": 4.274, "c": 20.751}, "sites": [["Am", "2a", 0, 0, 0], ["Cd", "2c", "1/3", "2/3", 0.25], ["Cd", "4f", "1/3", "2/3", 0.6243], ["P", "2d", "1/3", "2/3", 0.75], ["P", "4f", "1/3", "2/3", 0.0754]], "relaxed_in": "r²SCAN", "starting_structure": "a guess, made by putting other elements into another crystal's structure, with its cell estimated from like compounds, by learned potentials and a fit to DFT's volumes"}, "values": {"band_gap_eV": 0.0}, "ground_state": {"method": "r²SCAN", "program": "dft", "energy_above_hull_meV_per_atom": 2, "band_gap_eV": 0.0, "band_gap_with_spin_orbit_eV": 0.0, "magnetic_order": "antiferromagnetic", "kind_of_order_is_decided_in_this_method": false}, "notes_on_the_results": {"notes": ["The remaining notes are on the crystal's structure and ground state.", "The magnetic order is undecided, since the lowest states are too close to rank with confidence."]}, "run_times": {"this_property": ["HSE06 single point with band energies (14 atoms, 98 k-points, bands at 5 k-points, spin-polarised): 21 min on 16 vCPUs (Intel Xeon).", "HSE06 single point with band energies (14 atoms, 98 k-points, bands at 5 k-points, spin-polarised): 12 min on 32 vCPUs (Intel Xeon).", "PBEsol+U single point, 3 runs (14 atoms, 16 k-points, spin-polarised): 20 to 30 s each on 4 vCPUs (Intel Xeon), summing to 80 s.", "PBEsol+U search for the lowest filling of the orbitals (14 atoms, 16 k-points, spin-polarised, light settings): 35 s on 4 vCPUs (Intel Xeon).", "Together these used 12 vCPU-hours."]}}